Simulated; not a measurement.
{"series": "Au adatoms at steps of Pt", "what_changes": "the step", "about": "These values are gathered from the members' own records, and the series may have further members that aren't given here. A pair of members is compared in the methods that have both. The methods disagree on it if two put it in opposite orders, each by more than any stated margin, and it's otherwise too close to tell if one is within that margin. Signs are counted likewise. A percentage is null where the mean size is within the margin. Agreement between methods doesn't show that they're right.", "quantities": [{"quantity": "barrier for hopping along the step's foot, in eV", "methods_and_checks": ["Plane-wave PAW in the DFT code. Sites and paths were searched on a learned potential that was corrected to each member's first method, and were converged in every semilocal one, while any hybrid's values are single points. The steps lie only four to six rows apart, and wider terraces weren't tried. That, the slab's thinness and its k-mesh can each move a small value by a large part of itself. A barrier for hopping is the highest saddle on the lowest route that was found from the adatom's lowest site to a copy of it, less that site's energy. Against 5 measured barriers along steps, r²SCAN+rVV10's median error is 35% (0.27 eV), and against 10 measured Ehrlich–Schwoebel barriers it is 0.15 eV (120% of their mean size), with 0.68 eV the worst. PBEsol's are 39% and 136%, and RPBE's 30% and 98%. Always guessing the median measured value would err by 18% and 0.05 eV (44%), so both miss our marks. It was noticed afterwards that one measured descent probably counts from a trap at the step's brink. Counted so, r²SCAN+rVV10's median error falls to 0.10 eV (85%), which still misses. Real steps have kinks, at which descent can be easier."], "members": [{"member": "a B step (with a triangular microfacet) of Pt(111)", "note": "Its own record lists a doubt.", "PBEsol": 0.493, "r²SCAN+rVV10": 0.451, "RPBE": 0.328}, {"member": "a close-packed step of Pt(100)", "note": "Its own record lists a doubt.", "r²SCAN+rVV10": 0.423, "PBEsol": 0.458, "RPBE": 0.331}, {"member": "an A step (with a square microfacet) of Pt(111)", "note": "Its own record lists a doubt.", "PBEsol": 0.561, "r²SCAN+rVV10": 0.508, "RPBE": 0.434}], "agreement": {"margin": 0.02, "all methods": {"on_each_member's_sign": {"agree": 3, "disagree": 0}, "on_each_pair's_order": {"agree": 2, "disagree": 0, "too_close_to_tell": 1}}, "r²SCAN+rVV10 against PBEsol": {"on_each_member's_sign": {"agree": 3, "disagree": 0}, "on_each_pair's_order": {"agree": 3, "disagree": 0}, "mean_difference": -0.0433, "mean_absolute_difference_as_percent_of_the_mean_size": 8.6, "mean_absolute_difference_in_changes_between_members_as_percent_of_their_mean_size": 17.5}, "RPBE against PBEsol": {"on_each_member's_sign": {"agree": 3, "disagree": 0}, "on_each_pair's_order": {"agree": 2, "disagree": 0, "too_close_to_tell": 1}, "mean_difference": -0.14, "mean_absolute_difference_as_percent_of_the_mean_size": 27.7, "mean_absolute_difference_in_changes_between_members_as_percent_of_their_mean_size": 36.9}}}, {"quantity": "Ehrlich–Schwoebel barrier, by a hop, in eV", "methods_and_checks": ["Plane-wave PAW in the DFT code. Sites and paths were searched on a learned potential that was corrected to each member's first method, and were converged in every semilocal one, while any hybrid's values are single points. The steps lie only four to six rows apart, and wider terraces weren't tried. That, the slab's thinness and its k-mesh can each move a small value by a large part of itself. An Ehrlich–Schwoebel barrier is the descent's saddle less that of the terrace's hop. Against 5 measured barriers along steps, r²SCAN+rVV10's median error is 35% (0.27 eV), and against 10 measured Ehrlich–Schwoebel barriers it is 0.15 eV (120% of their mean size), with 0.68 eV the worst. PBEsol's are 39% and 136%, and RPBE's 30% and 98%. Always guessing the median measured value would err by 18% and 0.05 eV (44%), so both miss our marks. It was noticed afterwards that one measured descent probably counts from a trap at the step's brink. Counted so, r²SCAN+rVV10's median error falls to 0.10 eV (85%), which still misses. Real steps have kinks, at which descent can be easier."], "members": [{"member": "a B step (with a triangular microfacet) of Pt(111)", "note": "Its own record lists a doubt.", "PBEsol": -0.016, "r²SCAN+rVV10": 0.034, "RPBE": -0.089}, {"member": "a close-packed step of Pt(100)", "note": "Its own record lists a doubt.", "r²SCAN+rVV10": 0.006, "PBEsol": -0.038, "RPBE": -0.09}, {"member": "an A step (with a square microfacet) of Pt(111)", "note": "Its own record lists a doubt.", "PBEsol": -0.223, "r²SCAN+rVV10": -0.197, "RPBE": -0.238}], "agreement": {"margin": 0.02, "all methods": {"on_each_member's_sign": {"agree": 1, "disagree": 1, "too_close_to_tell": 1}, "on_each_pair's_order": {"agree": 2, "disagree": 0, "too_close_to_tell": 1}}, "r²SCAN+rVV10 against PBEsol": {"on_each_member's_sign": {"agree": 1, "disagree": 0, "too_close_to_tell": 2}, "on_each_pair's_order": {"agree": 3, "disagree": 0}, "mean_difference": 0.04, "mean_absolute_difference_as_percent_of_the_mean_size": 43.3, "mean_absolute_difference_in_changes_between_members_as_percent_of_their_mean_size": 11.6}, "RPBE against PBEsol": {"on_each_member's_sign": {"agree": 2, "disagree": 0, "too_close_to_tell": 1}, "on_each_pair's_order": {"agree": 2, "disagree": 0, "too_close_to_tell": 1}, "mean_difference": -0.0467, "mean_absolute_difference_as_percent_of_the_mean_size": 50.5, "mean_absolute_difference_in_changes_between_members_as_percent_of_their_mean_size": 28.0}}}, {"quantity": "energy at the step's foot, from the terrace, in eV", "methods_and_checks": ["Plane-wave PAW in the DFT code. Sites and paths were searched on a learned potential that was corrected to each member's first method, and were converged in every semilocal one, while any hybrid's values are single points. The steps lie only four to six rows apart, and wider terraces weren't tried. That, the slab's thinness and its k-mesh can each move a small value by a large part of itself. It is negative where the step's foot binds the adatom more strongly than the terrace does. It wasn't checked against measurements."], "members": [{"member": "a B step (with a triangular microfacet) of Pt(111)", "note": "Its own record lists a doubt."}, {"member": "a close-packed step of Pt(100)", "note": "Its own record lists a doubt.", "r²SCAN+rVV10": -0.117, "PBEsol": -0.114, "RPBE": -0.01}, {"member": "an A step (with a square microfacet) of Pt(111)", "note": "Its own record lists a doubt.", "PBEsol": -0.856, "RPBE": -0.575}]}, {"quantity": "adsorption energy at the step's foot, in eV", "methods_and_checks": ["Plane-wave PAW in the DFT code. Sites and paths were searched on a learned potential that was corrected to each member's first method, and were converged in every semilocal one, while any hybrid's values are single points. The steps lie only four to six rows apart, and wider terraces weren't tried. That, the slab's thinness and its k-mesh can each move a small value by a large part of itself. An adsorption energy is from the clean slab and the free atom, and is negative where the atom binds. Against 26 measured adsorption energies of metal atoms, nearly all on metals, r²SCAN+rVV10's median error is 26% (0.53 eV; always guessing the measured median gives 15%), and it binds too strongly in 21. That misses our mark of 10%."], "members": [{"member": "a B step (with a triangular microfacet) of Pt(111)", "note": "Its own record lists a doubt.", "PBEsol": -3.795, "r²SCAN+rVV10": -3.902, "RPBE": -2.583}, {"member": "a close-packed step of Pt(100)", "note": "Its own record lists a doubt.", "r²SCAN+rVV10": -4.002, "PBEsol": -3.916, "RPBE": -2.72}, {"member": "an A step (with a square microfacet) of Pt(111)", "note": "Its own record lists a doubt.", "PBEsol": -3.948, "r²SCAN+rVV10": -4.021, "RPBE": -2.753}], "agreement": {"margin": 0.02, "all methods": {"on_each_member's_sign": {"agree": 3, "disagree": 0}, "on_each_pair's_order": {"agree": 2, "disagree": 0, "too_close_to_tell": 1}}, "r²SCAN+rVV10 against PBEsol": {"on_each_member's_sign": {"agree": 3, "disagree": 0}, "on_each_pair's_order": {"agree": 2, "disagree": 0, "too_close_to_tell": 1}, "mean_difference": -0.0887, "mean_absolute_difference_as_percent_of_the_mean_size": 2.3, "mean_absolute_difference_in_changes_between_members_as_percent_of_their_mean_size": 22.2}, "RPBE against PBEsol": {"on_each_member's_sign": {"agree": 3, "disagree": 0}, "on_each_pair's_order": {"agree": 3, "disagree": 0}, "mean_difference": 1.2, "mean_absolute_difference_as_percent_of_the_mean_size": 30.9, "mean_absolute_difference_in_changes_between_members_as_percent_of_their_mean_size": 11.1}}}, {"quantity": "Ehrlich–Schwoebel barrier, by exchange, in eV", "methods_and_checks": ["Plane-wave PAW in the DFT code. Sites and paths were searched on a learned potential that was corrected to each member's first method, and were converged in every semilocal one, while any hybrid's values are single points. The steps lie only four to six rows apart, and wider terraces weren't tried. That, the slab's thinness and its k-mesh can each move a small value by a large part of itself. An Ehrlich–Schwoebel barrier is the descent's saddle less that of the terrace's hop. Against 5 measured barriers along steps, r²SCAN+rVV10's median error is 35% (0.27 eV), and against 10 measured Ehrlich–Schwoebel barriers it is 0.15 eV (120% of their mean size), with 0.68 eV the worst. PBEsol's are 39% and 136%, and RPBE's 30% and 98%. Always guessing the median measured value would err by 18% and 0.05 eV (44%), so both miss our marks. It was noticed afterwards that one measured descent probably counts from a trap at the step's brink. Counted so, r²SCAN+rVV10's median error falls to 0.10 eV (85%), which still misses. Real steps have kinks, at which descent can be easier."], "members": [{"member": "a close-packed step of Pt(100)", "note": "Its own record lists a doubt.", "r²SCAN+rVV10": 0.563, "PBEsol": 0.618, "RPBE": 0.638}, {"member": "an A step (with a square microfacet) of Pt(111)", "note": "Its own record lists a doubt.", "PBEsol": 0.277, "r²SCAN+rVV10": 0.295, "RPBE": 0.262}], "agreement": {"margin": 0.02, "all methods": {"on_each_member's_sign": {"agree": 2, "disagree": 0}, "on_each_pair's_order": {"agree": 1, "disagree": 0}}, "PBEsol against r²SCAN+rVV10": {"on_each_member's_sign": {"agree": 2, "disagree": 0}, "on_each_pair's_order": {"agree": 1, "disagree": 0}, "mean_difference": 0.0185, "mean_absolute_difference_as_percent_of_the_mean_size": 8.5, "mean_absolute_difference_in_changes_between_members_as_percent_of_their_mean_size": 27.2}, "RPBE against r²SCAN+rVV10": {"on_each_member's_sign": {"agree": 2, "disagree": 0}, "on_each_pair's_order": {"agree": 1, "disagree": 0}, "mean_difference": 0.021, "mean_absolute_difference_as_percent_of_the_mean_size": 12.6, "mean_absolute_difference_in_changes_between_members_as_percent_of_their_mean_size": 40.3}}}]}